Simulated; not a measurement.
{"formula": "Sr2UF8", "space_group": "C2/m", "property": "relaxed structure and formation energy", "method": {"name": "r²SCAN+U (U = 1 eV on uranium)", "program": "dft", "known_error": "On oxides and halides of Ce and uranium in our tests, it missed measured formation enthalpies by 0.04 eV per atom on average."}, "notes": ["A learned potential took the relaxation's first steps, and DFT finished it. No distortion of lower symmetry was looked for, except any that an order of spins or orbitals brings, so the crystal may be unstable against one.", "The values with spin–orbit coupling rest on a further run, with no atom moved and the spins started along c. All the others leave it out.", "The hull is built from a list of measured and predicted phases of these elements, in the same method. Most of those were relaxed by a learned potential and then loosely by DFT, which in a few left the potential's cell as it was.", "The energies of the metals with a U, and of O₂, F₂ and Cl₂, each have a shift that is fitted to measured formation enthalpies.", "In our tests on fluorides of Cr and Co, the method favoured the metal's higher valence by about 0.2 eV per metal atom, which bears on the energy above the hull.", "A label such as F1 counts that element's sites, in the structure's order.", "Our list of phases has no other structure of this formula, so none was compared.", "The moments on uranium are the spins alone, without the orbital moment, which opposes the spin and is usually as large or larger. The real moments on uranium, and their order, may be quite different, or they may vanish.", "Uranium has no stable isotope, so this crystal is radioactive.", "Its gap is called direct or indirect in the zone of the magnetic cell, which is twice as large as the crystal's primitive cell and folds its bands.", "The formation energy isn't corrected for spin–orbit coupling.", "In our tests on UO₂, CeO₂ and CeF₃, the gap in r²SCAN+U was about 1 to 3 eV too narrow (against the measured gaps in Chen and Kaltsoyannis, J. Phys. Chem. C 126, 11426, 2022; Lukens et al., Chemical Science, 2023; and Itoh et al., Journal of Luminescence, 2009).", "With spin–orbit coupling a gap in r²SCAN+U is usually too narrow, so it needn't be nearer the real one than the gap without.", "r²SCAN+U can choose the wrong magnetic order, or give one to a crystal that really has none."], "caution": "Some of these results are doubtful; see the notes after them.", "values": {"formation_energy_eV_per_atom": -4.158, "energy_above_hull_meV_per_atom": 16, "band_gap_eV": 2.19, "gap_is_direct": true, "least_direct_gap_eV": 2.19, "density_g_per_cm3": 6.18, "volume_Å3_per_atom": 13.81, "magnetic_order": "antiferromagnetic", "kind_of_order_is_decided_in_this_method": false, "net_moment_μB_per_formula_unit": 0.0, "band_gap_with_spin_orbit_eV": 2.05, "dimensions_of_bonding": 3, "is_polar": false, "nearest_neighbours_Å": {"U–F": 2.19, "Sr–F": 2.4}, "neighbours": {"Sr": "9 F at 2.40 to 2.63 Å [2 more F at 3.20 to 3.27 Å]", "U": "8 F (2 at 2.19, 2 at 2.25 and 4 at 2.39 Å) [distorted UF₈ cube]", "F1": "1 U at 2.19 Å and 2 Sr at 2.60 Å", "F2": "1 U at 2.25 Å and 3 Sr (1 at 2.59 and 2 at 2.63 Å)", "F3": "3 Sr (1 at 2.40 and 2 at 2.53 Å)", "F4": "2 U at 2.39 Å and 1 Sr at 2.58 Å"}, "shortest_distances_of_other_pairs_Å": {"Sr–Sr": 3.86}, "lowest_mixture_of_other_formulas": [{"formula": "Sr5U3F22", "space_group": "P2_12_12", "share_of_atoms": 0.909, "formation_energy_eV_per_atom": -4.166, "structure_is_by_analogy": true}, {"formula": "SrF2", "space_group": "Fm-3m", "share_of_atoms": 0.091, "formation_energy_eV_per_atom": -4.254, "structure_is_from": "the Materials Project"}], "energy_above_that_mixture_meV_per_atom": 16}, "structure": {"cell": {"a": 14.163, "b": 4.078, "c": 5.621, "beta": 110.66}, "sites": [["Sr", "4i", 0.3185, 0, 0.3179], ["U", "2a", 0, 0, 0], ["F", "4i", 0.092, 0, 0.4059], ["F", "4i", 0.1486, 0, 0.9373], ["F", "4i", 0.2907, 0, 0.7159], ["F", "4i", 0.4778, 0, 0.1967]], "relaxed_in": "r²SCAN+U (U = 1 eV on uranium)", "before_relaxation": {"source": "a calculated one from the Alexandria database", "space_group": "C2/m", "cell": {"a": 14.596, "b": 4.116, "c": 5.657, "beta": 109.15}, "sites": [["Sr", "4i", 0.3181, 0, 0.3166], ["U", "2a", 0, 0, 0], ["F", "4i", 0.0881, 0, 0.3965], ["F", "4i", 0.1464, 0, 0.9428], ["F", "4i", 0.2819, 0, 0.7042], ["F", "4i", 0.4743, 0, 0.1883]]}}, "notes_on_the_results": {"notes": ["The lowest orders that were compared lie within 1 meV per magnetic atom of each other, so in this method the crystal would order only below about 10 K, if at all, unless other pairs of spins couple more strongly.", "Through its 9 F, Sr shares faces with 2 Sr, edges with 4 Sr and 2 U, and corners with 3 U. Through its 8 F, U shares edges with 4 Sr and 2 U, and corners with 6 Sr.", "The formation energy is relative to fcc Sr (ferromagnetic in r²SCAN, unlike the real metal; the moments lower that metal by about 8 meV per Sr atom), uranium's fitted energy and F₂'s fitted energy.", "The magnetic order is undecided, since the lowest states are too close to rank with confidence.", "The gap depends on the order: in r²SCAN+U and on the same k-points, another state, with a net moment of 2.0 μB per formula unit, has a gap that is 0.13 eV narrower.", "Occupations of the f shells' natural orbitals, out of 1 for each spin, with U = 1 eV on uranium: U, majority 1.00, 0.99, 0.12, 0.09, 0.05 × 2, 0.03 and minority 0.10, 0.07, 0.04 × 3, 0.03, 0.02. These 5f orbitals are found without spin–orbit coupling, which would mix them, so the real states are combinations of them.", "The electrons with a U may settle in several states, and this is the lowest that a search found in this cell."]}, "run_times": {"relaxation_and_ground_state": ["The learned potential PET-OMat, first guess at the structure, which DFT may not use (11 atoms): 8 s on 4 vCPUs (AMD EPYC).", "r²SCAN+U single point, 8 runs: from 10 s (11 atoms, 64 k-points, light settings) to 42 s (11 atoms, 72 k-points, spin-polarised) on 4 vCPUs (Intel Xeon), summing to 3.5 min.", "r²SCAN+U single point, 7 runs (spin-polarised): from 8 s (22 atoms, 36 k-points, light settings) to 45 s (22 atoms, 120 k-points) on 16 vCPUs (Intel Xeon), summing to 2.2 min.", "r²SCAN+U search for the lowest filling of the orbitals, 2 runs (spin-polarised, light settings): 20 s (22 atoms, 12 k-points) and 36 s (11 atoms, 20 k-points) on 4 vCPUs (Intel Xeon).", "r²SCAN+U relaxation (11 atoms, 72 k-points, spin-polarised, 9 steps): 48 s on 16 vCPUs (Intel Xeon).", "r²SCAN+U single point with band energies, 3 runs (22 atoms, spin-polarised): from 11 s (24 k-points, bands at 13 k-points) to 57 s (120 k-points, bands at 37 k-points) on 16 vCPUs, summing to 1.8 min.", "r²SCAN+U+SOC single point with band energies, 2 runs (22 atoms, 24 k-points): 2.6 min (bands at 13 k-points) and 7.8 min (with a search for the band edges over many further k-points) on 16 vCPUs.", "Together these used 4.3 vCPU-hours."]}}